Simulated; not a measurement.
{"material": "perovskite CaTiO₃ with 2 Sr for Ca and 2 Hf for Ti in 8 formula units, with its cations in a quasi-random order, stress-free", "wanted": "its permittivity, soft modes and gap, as a capacitor's dielectric", "series": ["perovskite ATiO₃ with 2 Sr for A and 2 Hf for Ti in 8 formula units, with its cations in a quasi-random order, stress-free: A changes", "perovskite CaTiO₃ with 2 Sr for Ca and 2 M for Ti in 8 formula units, with its cations in a quasi-random order, stress-free: M changes", "perovskite CaTiO₃ with 2 Sr for Ca in 8 formula units, made neutral, with its cations in a quasi-random order, stress-free: what makes it neutral changes", "perovskite CaTiO₃ with n times 1 Sr for Ca and 1 Hf for Ti, with its cations in a quasi-random order, stress-free: the share changes", "perovskite CaTiO₃ with 2 M for Ca and 2 Hf for Ti in 8 formula units, with its cations in a quasi-random order, stress-free: M changes"], "method": "Plane-wave PAW DFT in VASP 6.6.1 (a patched build, r10), at 0 K and without spin, in a neutral periodic cell, Ca₆Sr₂Ti₆Hf₂O₂₄. It has a cutoff of 600 eV, mostly the GW potentials, a correction for Pulay stress, and 8 k-points, moved a quarter of a step off Γ. Its cations' order is the one in that cell whose pair correlations are nearest to a random alloy's. The learned potential PET-MAD searched for distortions from 34 shaken starts, and PBEsol relaxed its lowest 3 minima and went on from the lowest. As the cell repeats, its added Sr and Hf atoms form endless rows of sites under 4 Å apart. Each functional relaxed the atoms and the lattice itself, and went on downhill wherever a vibration at Γ was unstable, alone or with a strain, whose stiffness was taken from the learned potential. So only distortions with this cell's period were tried. Force constants are by central differences: along all 117 directions in PBEsol, and along the soft and polar ones (17 in r²SCAN+rVV10 and 19 in the LDA) in the others, with PBEsol's between the rest. Optical permittivities and Born charges are by perturbation theory, which VASP doesn't have for meta-GGAs. So each permittivity that is labelled r²SCAN+rVV10 has that functional's structure and forces, but PBEsol's optical part and Born charges on that structure. For fields of 1 MV/cm, the atoms are relaxed at fixed strain under the field's forces on their zero-field Born charges, with the symmetry that the field leaves. Gaps are on a finer mesh through Γ. A hybrid's is for the r²SCAN+rVV10 structure, as PBEsol's gap there plus the hybrid's change from it on a coarse mesh. The dielectric-dependent hybrid is PBE0 with its share of exact exchange set to 1 over PBEsol's mean optical permittivity there.", "definitions": "Permittivities are relative and at fixed strain, for one domain with classical ions at 0 K, and have no part from moving walls, hopping defects or carriers. a, b and c are the conventional axes of the ideal perovskite structure, as this cell deforms them. Where it shears them, values along a, b and c are along the three perpendicular directions that lie nearest to them. A mean is a third of the trace. A numerical range is for every force constant being 0.1 eV/Å² stiffer or softer, and a permittivity is given as over a value where a direction that carries a dipole is too flat to resolve. The permittivity between two fields is the change in electric displacement over the change in field, each applied to the relaxed cell. An axis's soft mode is the lowest transverse vibration that gives at least a tenth of the ions' permittivity along it, or else the one that gives most. Where several give about a tenth, a slight change in the forces can change which that is. A negative frequency is an imaginary one. A polar distortion is one that allows a polarisation which the ions on their ideal sites wouldn't, and may be only a dopant's off-centring. Shifts are from the nearest ideal sites, less the anions' mean shift. Their polarisation has no part from the electrons, and includes that of the atoms that move around a dopant or vacancy, which isn't ferroelectricity. Space groups hold within 0.012 Å, and coordinations are Hoppe's effective ones. A cell's framework is the bonds of the cations on Ti's sites, up to 1.3 times each one's mean length. The cell counts as its phase while it keeps most of the ideal framework's bonds, gains few others, and keeps roughly its shape, so it may be tilted, distorted, or rebuilt around a dopant.", "known_errors": ["Against measurements, where the first method is judged by marks that were set beforehand. In these checks alone, a cell with any polar distortion counts as having a 1/ε of 0, since none of the measured crystals is ferroelectric.", "1/ε of titanates and KTaO₃ at room temperature, in r²SCAN+rVV10, PBEsol and the LDA: 5 values are off by a mean 46%, 61% and 32%, or with signs −43%, −61% and −12% (mark 20%). That misses. Scored again afterwards, with each polar cell's own permittivity: 5 values are off by a mean 36%, 42% and 32%, or with signs −33%, −41% and −12%.", "1/ε of rutile, titanates and BaZrO₃ under 50 K, in r²SCAN+rVV10, PBEsol and the LDA: 6 values are off by a mean 32%, 49% and 31%, or with signs −27%, −49% and −2.7% (mark 20%). That misses.", "1/ε between undoped oxides or their axes, in r²SCAN+rVV10, PBEsol and the LDA: 20 changes are off by 23%, 24% and 26% of their mean size (mark 50%); the sign is right in 20, 20 and 20 of 20 (mark 80%). That passes. Scored again afterwards, with each polar cell's own permittivity: 20 changes are off by 24%, 26% and 26% of their mean size; the sign is right in 20, 19 and 20 of 20.", "1/ε with doping or alloying, in rutile, perovskites and MgO, where Al in rutile has only a sign, in r²SCAN+rVV10, PBEsol and the LDA: 7 changes are off by 132%, 122% and 136% of their mean size (mark 50%); the sign is right in 8, 5 and 7 of 10 (mark 80%). That misses. Scored again afterwards, with each polar cell's own permittivity: 7 changes are off by 62%, 72% and 63% of their mean size; the sign is right in 8, 6 and 7 of 10.", "Whether a crystal, alloy or strained film is ferroelectric when cold, in r²SCAN+rVV10, PBEsol and the LDA: it's right in 17, 15 and 17 of 19 (mark 80%). That passes.", "SrTiO₃'s permittivity between ±1 MV/cm at room temperature, from a fit that is probably extrapolated, and which of two directions in rutile a field lowers more, in r²SCAN+rVV10, PBEsol and the LDA: 1 value is off by 39%, 54% and 17%, or with signs 39%, 54% and 17% (mark 30%); the sign is right in 1, 1 and 1 of 1 (mark 100%). That misses.", "Undoped oxides' soft modes at room temperature, in r²SCAN+rVV10, PBEsol and the LDA: 11 values are off by a mean 17%, 27% and 15%, or with signs −14%, −27% and −9% (mark 15%). That misses.", "Undoped oxides' lattice constants at room temperature, in r²SCAN+rVV10, PBEsol and the LDA: 12 values are off by a mean 0.2%, 0.3% and 1.2%, or with signs −0.2%, −0.3% and −1.2% (mark 0.5%). That passes.", "Undoped oxides' optical permittivity, which for the first method is PBEsol's on its structure, in r²SCAN+rVV10, PBEsol and the LDA: 7 values are off by a mean 15%, 16% and 15%, or with signs 15%, 16% and 15% (mark 10%). That misses.", "Undoped oxides' gaps, mostly optical ones, in HSE06, the dielectric-dependent hybrid, r²SCAN+rVV10, PBEsol and the LDA: 18 values are off by a mean 8%, 6%, 29%, 42% and 40%, or with signs −2.6%, 3.0%, −29%, −42% and −40% (mark 10%); 11 changes are off by 38%, 20%, 38%, 48% and 43% of their mean size (mark 50%); the sign is right in 10, 11, 10, 9 and 10 of 11 (mark 80%). That passes.", "Undoped CaTiO₃'s permittivity in r²SCAN+rVV10 is about 290 to 590 along its axes, against a measured 170 at room temperature (quoted by Železný and others).", "A ferroelectric cell's permittivity is that of one frozen domain. So a dopant or strain that makes it more polar can lower it here, and yet raise it at room temperature, by bringing the Curie point nearer. No such permittivity has a check against measurements.", "A finer k-mesh moved a soft mode's force constant by up to 0.1 eV/Å² in rutile, anatase and SrTiO₃, which is about 3% of a permittivity of 100, and 30% of one of 1,000. Equivalent axes can differ by as much. Four cases were repeated whole on finer meshes, which moved their gaps by under 1%.", "In the first 63 repeats in Quantum ESPRESSO, with other potentials, PBEsol's 1/ε differed by a median 3%. Soft crystals differed more: KTaO₃'s permittivity was about 330 here and 2,500 there, and BaO's 109 and 75.", "A doped cell is one arrangement, and not an average over them. So the arrangement, and the cell's shape, can decide the sign of a change, and of a trend with the share.", "The learned potential slightly favours polar forms. Of the first 135 cells that were searched again from another seed, two ended lower, by 1 and 4 meV per formula unit. "], "doubts": ["Some of these results are doubtful; see the notes after them."], "static_permittivity_along_a_b_c": {"r²SCAN+rVV10": [36.9, 144, 144], "PBEsol": [34.6, 192, 192], "LDA": [39.2, 127, 127]}, "principal_static_permittivities": {"r²SCAN+rVV10": [36.7, 127, 162], "PBEsol": [34.2, 154, 231], "LDA": [39.0, 100, 155]}, "optical_permittivity_along_a_b_c": {"PBEsol on the r²SCAN+rVV10 structure": [5.21, 5.53, 5.53], "PBEsol": [5.17, 5.51, 5.51], "LDA": [5.32, 5.59, 5.59]}, "along c (the most polarisable axis in PBEsol)": {"static_permittivity's_numerical_range": {"r²SCAN+rVV10": [129, 166], "PBEsol": [160, 250], "LDA": [112, 150]}, "permittivity_between_fields_of_±1_MV_per_cm": {"r²SCAN+rVV10": 111, "PBEsol": 128, "LDA": 109}, "polarisation_gained_in_each_field_uC_per_cm2": {"r²SCAN+rVV10": [10.07, 9.4], "PBEsol": [11.3, 11.22], "LDA": [8.68, 10.48]}, "energy_stored_in_each_field_J_per_cm3": {"r²SCAN+rVV10": [4.5, 4.19], "PBEsol": [4.76, 4.72], "LDA": [3.93, 4.91]}}, "soft_mode_along_a_b_c_per_cm": {"r²SCAN+rVV10": [80, 68, 68], "PBEsol": [82, 53, 53], "LDA": [79, 60, 60]}, "its_share_of_the_ions'_permittivity": {"r²SCAN+rVV10": [0.32, 0.38, 0.38], "PBEsol": [0.27, 0.46, 0.46], "LDA": [0.33, 0.26, 0.26]}, "the_cell's_lowest_and_highest_optical_vibration_per_cm": {"PBEsol": [53, 823]}, "gap_eV": {"r²SCAN+rVV10": 3.09, "PBEsol": 2.7, "LDA": 2.68, "HSE06": 4.27, "dielectric-dependent hybrid": 4.4}, "dielectric-dependent_hybrid's_share_of_exact_exchange": 0.184, "space_group": {"r²SCAN+rVV10": "Cc, with a polar distortion", "PBEsol": "Cc, with a polar distortion", "LDA": "Cc, with a polar distortion"}, "a_b_c_A": {"r²SCAN+rVV10": [3.933, 3.866, 3.866], "PBEsol": [3.938, 3.859, 3.859], "LDA": [3.884, 3.825, 3.825]}, "angles_deg": {"r²SCAN+rVV10": [90.0, 89.8, 90.2], "PBEsol": [90.0, 89.8, 90.2], "LDA": [90.0, 89.7, 90.3]}, "volume_per_formula_unit_A3": {"r²SCAN+rVV10": 58.78, "PBEsol": 58.62, "LDA": 56.84}, "mean_polar_shift_of_Ti_along_a_b_c_A": {"r²SCAN+rVV10": [-0.162, -0.001, 0.001], "PBEsol": [-0.173, -0.001, 0.001], "LDA": [-0.149, -0.009, 0.009]}, "mean_angle_at_the_anions_that_join_octahedra_deg": {"r²SCAN+rVV10": 155.0, "PBEsol": 154.4, "LDA": 154.1}, "what_explains_them_in_r²SCAN+rVV10": {"by_element": {"Sr": {"mean_bond_A": 2.664, "shortest_bond_A": 2.545, "coordination": 9.7, "largest_shift_A": 0.2, "mean_PBEsol_born_charge_along_a_b_c_e": [2.61, 2.44, 2.44]}, "Ca": {"mean_bond_A": 2.477, "shortest_bond_A": 2.31, "coordination": 7.3, "largest_shift_A": 0.47, "mean_PBEsol_born_charge_along_a_b_c_e": [2.56, 2.49, 2.49]}, "Ti": {"mean_bond_A": 1.94, "shortest_bond_A": 1.818, "coordination": 5.5, "largest_shift_A": 0.18, "mean_PBEsol_born_charge_along_a_b_c_e": [5.65, 6.34, 6.34]}, "Hf": {"mean_bond_A": 2.055, "shortest_bond_A": 2.014, "coordination": 6.0, "largest_shift_A": 0.07, "mean_PBEsol_born_charge_along_a_b_c_e": [5.64, 6.3, 6.3]}, "O": {"largest_shift_A": 0.56, "mean_PBEsol_born_charge_along_a_b_c_e": [-2.74, -2.94, -2.94]}}, "framework's_bonds": {"ideal": 48, "lost": 0, "new": 0}, "valence_edge": {"over_the_mean_potential_at_the_oxygen_cores_eV": 121.83, "elements'_shares": {"O": 0.95}}, "conduction_edge": {"over_the_mean_potential_at_the_oxygen_cores_eV": 124.92, "elements'_shares": {"Ti": 0.86, "O": 0.06, "Hf": 0.05}}}, "changes": {"from": "perovskite CaTiO₃, stress-free", "1000 over the mean static permittivity": {"r²SCAN+rVV10": 7.2, "PBEsol": 7.0, "LDA": 5.0, "methods_agree_on_the_sign": "yes", "note": "In PBEsol this change is only an estimate, since a direction in the cell that it's compared with is too flat to resolve. With a force constant of 0.02 eV/Å² there, 1000 over that cell's permittivity is 0.2, but it could be from 0 to 0.9."}, "the permittivity between fields of ±1 MV/cm along the most polarisable axis": {"r²SCAN+rVV10": -80.0, "PBEsol": -80.0, "LDA": -40.0, "methods_agree_on_the_sign": "yes"}, "the gap, in eV": {"r²SCAN+rVV10": 0.25, "PBEsol": 0.27, "LDA": 0.26, "HSE06": 0.3, "dielectric-dependent hybrid": 0.54, "methods_agree_on_the_sign": "yes"}}, "r²SCAN+rVV10_structure": {"cell_A": [[7.867, -0.014, 0.014], [-0.014, 7.731, 0.0], [0.014, 0.0, 7.731]], "fractional_positions": {"Sr": "0.9824 0.9970 0.0063; 0.4824 0.9937 0.0030", "Ca": "0.0000 0.9883 0.4902; 0.9485 0.5108 0.0058; 0.0190 0.5082 0.4962; 0.4485 0.9942 0.4892; 0.5000 0.5098 0.0117; 0.5190 0.5038 0.4918", "Ti": "0.2356 0.2573 0.2463; 0.2388 0.7432 0.2473; 0.2359 0.7430 0.7527; 0.7359 0.2473 0.2570; 0.7388 0.7527 0.2568; 0.7356 0.7537 0.7427", "Hf": "0.2511 0.2564 0.7516; 0.7511 0.2484 0.7436", "O": "0.3127 0.2790 0.0094; 0.0102 0.2836 0.2035; 0.2348 0.9975 0.2226; 0.2009 0.2144 0.4920; 0.0035 0.3048 0.7966; 0.2214 0.9910 0.7836; 0.2865 0.7162 0.0018; 0.0055 0.7176 0.2267; 0.2827 0.5004 0.2939; 0.2181 0.7825 0.4990; 0.0090 0.6995 0.7746; 0.3033 0.5102 0.7009; 0.7214 0.2164 0.0090; 0.5090 0.2254 0.3005; 0.7865 0.9982 0.2838; 0.8033 0.2991 0.4898; 0.5035 0.2034 0.6952; 0.8127 0.9906 0.7210; 0.7348 0.7774 0.0025; 0.5055 0.7733 0.2824; 0.7181 0.5010 0.2175; 0.7827 0.7061 0.4996; 0.5102 0.7965 0.7164; 0.7009 0.5080 0.7856"}}, "notes_on_the_results": {"doubts": ["In PBEsol a vibration that carries a dipole is so soft that the static permittivity along c (the most polarisable axis in PBEsol) is uncertain by more than 20%.", "In r²SCAN+rVV10, PBEsol and the LDA the cell is polar, so its permittivity may be a frozen ferroelectric's, and far from that at room temperature."]}, "run_times": ["a search with the learned potential PET-MAD, 3 runs (20 to 40 atoms): 61 to 201 s each on 16 vCPUs (AMD EPYC).", "PBEsol relaxation in VASP, 4 runs (40 atoms): 231 to 445 s each on 32 vCPUs (AMD EPYC, Intel Xeon).", "PBEsol forces on displaced atoms in VASP, 7 runs (40 atoms): 1,168 to 2,010 s each on 32 vCPUs (AMD EPYC, Intel Xeon).", "r²SCAN+rVV10 relaxation in VASP (40 atoms): 1,434 s on 32 vCPUs (Intel Xeon).", "PBEsol permittivity and Born charges by perturbation theory in VASP, 2 runs (40 atoms): 1,223 to 2,287 s each on 32 vCPUs (AMD EPYC).", "r²SCAN+rVV10 forces on displaced atoms in VASP, 4 runs (40 atoms): 1,177 to 1,365 s each on 32 vCPUs (AMD EPYC).", "r²SCAN+rVV10 relaxation under constant forces in VASP, 4 runs (40 atoms): 1,078 to 1,853 s each on 32 vCPUs (AMD EPYC, Intel Xeon).", "r²SCAN+rVV10 levels on a fine mesh in VASP (40 atoms): 795 s on 32 vCPUs (AMD EPYC).", "PBEsol relaxation under constant forces in VASP, 2 runs (40 atoms): 530 to 586 s each on 32 vCPUs (AMD EPYC, Intel Xeon).", "PBEsol levels on a fine mesh in VASP, 2 runs (40 atoms): 667 to 883 s each on 32 vCPUs (AMD EPYC, Intel Xeon).", "LDA relaxation in VASP (40 atoms): 422 s on 32 vCPUs (Intel Xeon).", "LDA forces on displaced atoms in VASP, 4 runs (40 atoms): 198 to 1,366 s each on 32 vCPUs (AMD EPYC, Intel Xeon).", "LDA permittivity and Born charges by perturbation theory in VASP (40 atoms): 1,315 s on 32 vCPUs (AMD EPYC).", "LDA relaxation under constant forces in VASP, 2 runs (40 atoms): 552 to 565 s each on 32 vCPUs (AMD EPYC, Intel Xeon).", "LDA levels on a fine mesh in VASP (40 atoms): 560 s on 32 vCPUs (AMD EPYC).", "HSE06 single point in VASP, 3 runs (20 to 40 atoms): 455 to 1,549 s each on 32 vCPUs (AMD EPYC).", "dielectric-dependent hybrid single point in VASP (40 atoms): 1,478 s on 32 vCPUs (AMD EPYC).", "PBEsol relaxation in VASP, 4 runs (20 atoms): 103 to 195 s each on 16 vCPUs (Intel Xeon).", "PBEsol forces on displaced atoms in VASP, 4 runs (20 atoms): 451 to 791 s each on 16 vCPUs (AMD EPYC, Intel Xeon).", "r²SCAN+rVV10 relaxation in VASP, 2 runs (20 atoms): 630 to 967 s each on 16 vCPUs (AMD EPYC).", "PBEsol permittivity and Born charges by perturbation theory in VASP, 2 runs (20 atoms): 544 to 872 s each on 16 vCPUs (AMD EPYC).", "r²SCAN+rVV10 forces on displaced atoms in VASP, 5 runs (20 atoms): 498 to 1,066 s each on 16 vCPUs (AMD EPYC, Intel Xeon).", "LDA relaxation in VASP, 2 runs (20 atoms): 141 to 301 s each on 16 vCPUs (AMD EPYC).", "LDA forces on displaced atoms in VASP, 5 runs (20 atoms): 120 to 623 s each on 16 vCPUs (AMD EPYC).", "PBEsol levels on a fine mesh in VASP, 2 runs (20 atoms): 107 to 229 s each on 16 vCPUs (AMD EPYC, Intel Xeon)."]}